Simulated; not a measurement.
{"formula": "Ag5Au2", "space_group": "C2/c", "property": "relaxed structure and formation energy", "method": {"name": "r²SCAN", "program": "dft", "known_error": "On alloys and other crystals with few anions or none in our tests, it missed measured formation enthalpies by 0.05 eV per atom and volumes by 1.5% on average. Its competing phases and elements may have used any of our builds. Put on one zero, their energies agreed within 0.13 meV per atom in nine of ten, but about one magnetic run in fifty ended in another state."}, "notes": ["A learned potential took the relaxation's first steps, and DFT finished it. No distortion of lower symmetry was looked for, except any that an order of spins or orbitals brings, so the crystal may be unstable against one.", "The values with spin–orbit coupling rest on a further run, with no atom moved. All the others leave it out.", "The hull is built from a list of measured and predicted phases of these elements, in the same method. Most of those were relaxed by a learned potential and then loosely by DFT, which in a few left the potential's cell as it was.", "In our tests the cohesive energies of 22 transition metals missed by 0.4 eV per atom on average, and a compound carries its elements' errors in proportion.", "The states at the Fermi level are averaged over about 0.1 eV.", "A label such as Ag1 counts that element's sites, in the structure's order.", "The formation energy is relative to fcc Ag and fcc Au.", "Our list of phases has no other structure of this formula, so none was compared."], "structure": {"cell": {"a": 12.872, "b": 5.018, "c": 7.543, "beta": 92.72}, "sites": [["Ag", "4e", 0, 0.1673, 0.25], ["Ag", "8f", 0.1426, 0.1672, 0.9644], ["Ag", "8f", 0.215, 0.3348, 0.3222], ["Au", "8f", 0.0726, 0.333, 0.6078]], "relaxed_in": "r²SCAN", "before_relaxation": {"source": "a calculated one from the Alexandria database", "space_group": "C2/c", "cell": {"a": 12.901, "b": 5.071, "c": 7.704, "beta": 92.63}, "sites": [["Ag", "4e", 0, 0.1654, 0.25], ["Ag", "8f", 0.1425, 0.166, 0.9646], ["Ag", "8f", 0.2151, 0.3359, 0.3221], ["Au", "8f", 0.0724, 0.3348, 0.6078]]}}, "values": {"formation_energy_eV_per_atom": -0.053, "energy_above_hull_meV_per_atom": 10, "cohesive_energy_eV_per_atom": 3.08, "band_gap_eV": 0.0, "states_at_fermi_level_per_eV_per_atom": 0.27, "unenhanced_sommerfeld_coefficient_mJ_per_K2_per_mol_of_atoms": 0.64, "density_g_per_cm3": 12.74, "volume_Å3_per_atom": 17.38, "magnetic_order": "none", "formation_energy_with_spin_orbit_eV_per_atom": -0.05, "band_gap_with_spin_orbit_eV": 0.0, "states_at_fermi_level_with_spin_orbit_per_eV_per_atom": 0.27, "dimensions_of_bonding": 3, "is_polar": false, "nearest_neighbours_Å": {"Ag–Ag": 2.89, "Ag–Au": 2.89}, "neighbours": {"Ag1": "6 Ag (2 at 2.90 and 4 at 2.92 Å) and 6 Au (4 at 2.90 and 2 at 2.93 Å) [anticuboctahedron]", "Ag2": "8 Ag at 2.89 to 2.94 Å and 4 Au (2 at 2.89 and 2 at 2.92 Å) [anticuboctahedron]", "Ag3": "3 Au (2 at 2.89 and 1 at 2.91 Å) and 9 Ag at 2.89 to 2.94 Å [anticuboctahedron]", "Au": "10 Ag at 2.89 to 2.93 Å and 2 Au at 2.91 and 2.94 Å [anticuboctahedron]"}, "lowest_mixture_of_other_formulas": [{"formula": "Ag3Au", "space_group": "Pm-3m", "share_of_atoms": 0.8, "formation_energy_eV_per_atom": -0.059, "structure_is_from": "the Materials Project"}, {"formula": "Ag4Au3", "space_group": "Immm", "share_of_atoms": 0.2, "formation_energy_eV_per_atom": -0.074, "structure_is_from": "Alexandria"}], "energy_above_that_mixture_meV_per_atom": 10}, "notes_on_the_results": {"notes": ["The relaxed crystal is itself among the listed phases, one from Alexandria.", "No lower state came from starting with parallel spins."]}, "run_times": {"relaxation_and_ground_state": ["The learned potential PET-MAD, first guess at the structure, which DFT may not use (14 atoms): 10 s on 4 vCPUs (AMD EPYC).", "r²SCAN single point, 3 runs (14 atoms): from 24 s (162 k-points, light settings) to 49 s (162 k-points, spin-polarised, light settings) on 4 vCPUs (Intel Xeon), summing to 1.9 min.", "r²SCAN single point, 2 runs (14 atoms): 8 s (162 k-points, spin-polarised, light settings) and 17 s (384 k-points) on 16 vCPUs (AMD EPYC).", "r²SCAN relaxation (14 atoms, 162 k-points, 5 steps): 16 s on 16 vCPUs (AMD EPYC).", "r²SCAN relaxation (14 atoms, 384 k-points, 4 steps): 4 s on one H100 GPU.", "r²SCAN single point with band energies (14 atoms, 192 k-points, bands at 276 k-points): 3 s on one H100 GPU.", "r²SCAN single point with density of states (14 atoms, 80 k-points, 640-point k-mesh for the density of states): 63 s on 4 vCPUs (Intel Xeon 6975P-C).", "r²SCAN+SOC single point with density of states (14 atoms, 80 k-points, 640-point k-mesh for the density of states): 66 s on 16 vCPUs (AMD EPYC).", "Together these used 41 vCPU-minutes and 7 s of an H100."]}}